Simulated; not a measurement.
{"formula": "Rh6Ga5Ge", "space_group": "Cmmm", "property": "electric field gradients and quadrupole couplings", "method": {"name": "r²SCAN", "program": "our DFT code", "known_error": "In our tests on 74 crystals, 83 quadrupole couplings of various elements lay typically 10% from the measured ones, and within 25% four times in five, though small ones can be far off."}, "notes": ["The gradients are for atoms at rest. Vzz is the tensor's principal value of largest size. A coupling is the size of eQVzz/h, for the isotope's tabulated quadrupole moment Q (Stone, IAEA, INDC(NDS)-0833, 2021). A site's number counts its element's sites in the structure's order."], "caution": "Some of these results are doubtful; see the notes after them.", "values": {"sites": {"Rh1": {"Vzz_1e21_V_per_m2": 2.08, "asymmetry": 0.85}, "Rh2": {"Vzz_1e21_V_per_m2": 2.25, "asymmetry": 0.35}, "Ga1": {"Vzz_1e21_V_per_m2": 1.03, "asymmetry": 0.46, "Vzz_axis": "along a", "isotope": "69Ga", "quadrupole_coupling_size_MHz": 4.27, "highest_NQR_line_MHz": 2.21}, "Ga2": {"Vzz_1e21_V_per_m2": -1.77, "asymmetry": 0.44, "Vzz_axis": "along c", "isotope": "69Ga", "quadrupole_coupling_size_MHz": 7.32, "highest_NQR_line_MHz": 3.78}, "Ga3": {"Vzz_1e21_V_per_m2": -2.3, "asymmetry": 0.03, "Vzz_axis": "along c", "isotope": "69Ga", "quadrupole_coupling_size_MHz": 9.52, "highest_NQR_line_MHz": 4.76}, "Ge": {"Vzz_1e21_V_per_m2": -2.62, "asymmetry": 0.25, "isotope": "73Ge", "quadrupole_coupling_size_MHz": 12.4, "highest_NQR_line_MHz": 2.06}}}, "structure": {"cell": {"a": 4.149, "b": 12.461, "c": 6.339}, "sites": [["Rh", "4k", 0, 0, 0.2553], ["Rh", "8n", 0, 0.3347, 0.2505], ["Ga", "2b", 0.5, 0, 0], ["Ga", "4i", 0, 0.1663, 0], ["Ga", "4j", 0, 0.1698, 0.5], ["Ge", "2c", 0.5, 0, 0.5]], "relaxed_in": "r²SCAN", "starting_structure": "a calculated one from the Alexandria database"}, "ground_state": {"method": "r²SCAN", "program": "our DFT code", "energy_above_hull_meV_per_atom": 54, "magnetic_order": "none"}, "repeats": [{"of": "a calculation of field gradients", "report": ["Electric field gradients at Ga, by VASP in r²SCAN, for the crystal at rest. Vzz is the tensor's principal value of largest size, in 10²¹ V/m², and η its asymmetry. C_Q is the size of eQVzz/h, for ⁶⁹Ga, which has spin 3/2 and Q = +171 mb. Every atom is held where it was in our DFT code's calculation of the field gradients.", "Ga1: Vzz = +1.02 along a and η = 0.45, so ⁶⁹Ga has C_Q = 4.21 MHz and its NQR line at 2.17 MHz.", "Ga2: Vzz = −1.62 along c and η = 0.47, so ⁶⁹Ga has C_Q = 6.69 MHz and its NQR line at 3.47 MHz.", "Ga3: Vzz = −2.03 along c and η = 0.04, so ⁶⁹Ga has C_Q = 8.39 MHz and its NQR line at 4.20 MHz.", "Of these sites Ga3 counts, since its gradient is the largest.", "Vzz at other sites: Rh1 +2.50, Rh2 +2.55, Ge −2.45.", "In our tests in r²SCAN, gradients of over 10²¹ V/m² differed between the two codes by 2.5% in the median, and by 14% or more at one site in ten.", "The number of sites follows from the structure, which the repeat holds, so it isn't checked."]}], "notes_on_the_results": {"notes": ["By Löwdin's projections, Ga1's p orbital along the axis of Vzz holds 0.71 electrons, and the two across it 0.72 each on average; Ga2's p orbital along the axis of Vzz holds 0.75 electrons, and the two across it 0.70 each on average; Ga3's p orbital along the axis of Vzz holds 0.75 electrons, and the two across it 0.70 each on average. These counts move charge from anions to cations, so they compare only between sites with like neighbours, and to about 0.03 electron. In our tests an imbalance of under 0.2 electron followed the gradient poorly.", "At Rh1, Rh2 and Ge, a coarser mesh of k-points may change the gradient by up to a quarter, or by 0.04 × 10²¹ V/m² where it is small.", "Where the asymmetry is near 1, Vzz's sign and axis say little."]}, "run_times": {"this_property": ["Our DFT code, r²SCAN single point with electric field gradients (12 atoms, 1,050 k-points): 18 s on 16 vCPUs (AMD EPYC).", "Our DFT code, r²SCAN single point with electric field gradients (12 atoms, 540 k-points): 40 s on 4 vCPUs (Intel Xeon).", "Our DFT code, r²SCAN single point (12 atoms, 540 k-points): 63 s on 4 vCPUs (Intel Xeon).", "Together these used 12 vCPU-minutes."]}}